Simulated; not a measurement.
{"formula": "In3Ta3O6(BO3)2", "space_group": "P-62m", "property": "elastic stiffness", "method": {"name": "r²SCAN, from the stresses under strains of about 1% with the atoms relaxed, at 0 K", "program": "dft", "known_error": "In our tests of r²SCAN on semiconductors and insulators without moments, the bulk modulus was typically 6% from the measured one (167 crystals), and the shear modulus 4%, mostly too high (57)."}, "notes": ["The constants are the independent ones, in Voigt's notation, with x along a and y in the plane of a and b.", "The first three moduli are a polycrystal's, as Hill's means of Reuss's and Voigt's bounds, and they give the sound speeds and the Debye temperature. The hydrostatic bulk modulus is a single crystal's, in the limit of zero pressure. The minimum conductivity is Cahill's estimate of what vibrations alone would carry in the same solid fully disordered, at high temperature, and isn't the crystal's.", "An elastically stable crystal can still have unstable vibrations.", "The values leave out spin–orbit coupling.", "The remaining notes are on the crystal's structure and ground state.", "The gap in r²SCAN is typically 20 to 30% too narrow, by our tests."], "structure": {"cell": {"a": 8.85, "c": 3.94}, "sites": [["In", "3f", 0.393, 0, 0], ["Ta", "3g", 0.7522, 0, 0.5], ["B", "2d", "1/3", "2/3", 0.5], ["O", "3f", 0.7414, 0, 0], ["O", "3g", 0.1772, 0, 0.5], ["O", "6k", 0.1917, 0.6909, 0.5]], "relaxed_in": "r²SCAN", "starting_structure": "a calculated one from the Open Quantum Materials Database"}, "values": {"bulk_modulus_GPa": 174, "shear_modulus_GPa": 67.9, "young_modulus_GPa": 180, "poisson_ratio": 0.33, "elastically_stable": true, "elastic_constants_GPa": {"C11": 325, "C12": 139, "C13": 83.1, "C33": 312, "C44": 36.1}, "density_g_per_cm3": 6.84, "hydrostatic_bulk_modulus_GPa": 173, "bulk_modulus_bounds_GPa": [173, 175], "shear_modulus_bounds_GPa": [59.0, 76.9], "universal_anisotropy_index": 1.5, "bulk_over_shear_modulus": 2.56, "young_moduli_along_x_y_z_GPa": [258, 258, 282], "linear_compressibilities_along_x_y_z_per_TPa": [1.75, 1.75, 2.28], "longitudinal_sound_speed_km_per_s": 6.22, "transverse_sound_speed_km_per_s": 3.15, "mean_sound_speed_km_per_s": 3.53, "debye_temperature_K": 443, "minimum_lattice_thermal_conductivity_W_per_m_K": 1.2}, "ground_state": {"method": "r²SCAN", "program": "dft", "energy_above_hull_meV_per_atom": 117, "magnetic_order": "none"}, "run_times": {"this_property": ["r²SCAN relaxation in a fixed cell for the elastic constants, 5 runs (20 atoms, 128 k-points): from 8 s (2 steps) to 71 s (8 steps) on 16 vCPUs, summing to 2.2 min."]}}